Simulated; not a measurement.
{"formula": "Sc3PtIn3Sn2", "space_group": "P-62m", "property": "electric field gradients and quadrupole couplings", "method": {"name": "r²SCAN", "program": "dft", "known_error": "These runs use's own PAW data, which differ from the ground state's."}, "notes": ["The gradients are for atoms at rest. Vzz is the tensor's principal value of largest size. A coupling is the size of eQVzz/h, for the isotope's tabulated quadrupole moment Q (Stone, IAEA, INDC(NDS)-0833, 2021).", "Spin–orbit coupling is left out, which can move the gradients at and beside Pt, In and Sn. In our tests it moved some heavy elements' by next to nothing, and Bi's in Bi₂Se₃ by over half.", "We haven't compared a gradient at Pt with measurement, so the known error doesn't cover it."], "caution": "Some of these results are doubtful; see the notes after them.", "values": {"sites": {"Sc": {"Vzz_1e21_V_per_m2": -0.72, "asymmetry": 0.48, "isotope": "45Sc", "quadrupole_coupling_size_MHz": 3.81, "highest_NQR_line_MHz": 0.797}, "Pt": {"Vzz_1e21_V_per_m2": -0.18, "asymmetry": 0.0, "Vzz_axis": "along c"}, "In": {"Vzz_1e21_V_per_m2": -10.2, "asymmetry": 0.02, "isotope": "115In", "quadrupole_coupling_size_MHz": 191, "highest_NQR_line_MHz": 31.8}, "Sn": {"Vzz_1e21_V_per_m2": -12.9, "asymmetry": 0.0}}}, "structure": {"cell": {"a": 7.407, "c": 4.204}, "sites": [["Sc", "3f", 0.3875, 0, 0], ["Pt", "1a", 0, 0, 0], ["In", "3g", 0.7573, 0, 0.5], ["Sn", "2d", "1/3", "2/3", 0.5]], "relaxed_in": "r²SCAN", "starting_structure": "a calculated one from the Alexandria database"}, "ground_state": {"method": "r²SCAN", "program": "dft", "energy_above_hull_meV_per_atom": 83, "magnetic_order": "none"}, "notes_on_the_results": {"notes": ["At Pt, a coarser mesh of k-points changes the gradient by 15%.", "By Löwdin's projections in the DFT code, Pt's d orbitals hold 9.02 electrons, and dxy + dx²−y² − (dxz + dyz)/2 − dz² is +0.03, with z along the axis of Vzz. These counts move charge from anions to cations, so they compare only between sites with like neighbours, and to about 0.03 electron. A positive imbalance makes Vzz more positive, but uneven p orbitals, which aren't counted, often outweigh it.", "The gradient at Pt is what is left of large parts that cancel.", "At Sc, In and Sn, a coarser mesh of k-points may change the gradient by up to a quarter, or by 0.04 × 10²¹ V/m² where it is small."]}, "run_times": {"this_property": ["r²SCAN single point with electric field gradients (9 atoms, 2,420 k-points): 42 s on 4 vCPUs (Intel Xeon).", "r²SCAN single point with electric field gradients on a coarser k-mesh as a check (9 atoms, 1,215 k-points): 58 s on 4 vCPUs (Intel Xeon).", "r²SCAN single point (9 atoms, 588 k-points): 42 s on 4 vCPUs (Intel Xeon).", "Together these used 9.5 vCPU-minutes."]}}